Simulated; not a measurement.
{"formula": "V6IrAl", "space_group": "Amm2", "property": "Bader charges", "method": {"name": "r²SCAN, with Bader's analysis of the density", "program": "our DFT code", "known_error": "In our tests on over 100 crystals, our DFT code's and VASP's mean charges of an element differed by 0.01 e in the median, and by about 0.3 e at most, in perchlorates, where our DFT code's match a calculation with all the electrons."}, "notes": ["Sites are numbered by element in the order of the structure's list, and are given only where an element's atoms differ by 0.05 e or more.", "A Bader charge is not an oxidation state: in a salt it's usually smaller, and in an alloy it also counts how the atoms share the space.", "Our own script averages the atoms' charges, and gives any maximum of the density on a bond between two like atoms of a non-metal or metalloid to those atoms.", "Electrons between the atoms, as in an electride, count as an atom's unless the density has a maximum there.", "The values leave out spin–orbit coupling."], "caution": "The crystal's structure or ground state is in some doubt; see the notes after the results.", "structure": {"cell": {"a": 4.209, "b": 6.006, "c": 8.49}, "sites": [["V", "2a", 0, 0, 0], ["V", "2b", 0.5, 0, 0.2599], ["V", "4d", 0, 0.2358, 0.2557], ["V", "4e", 0.5, 0.2399, 0.0115], ["Ir", "2a", 0, 0, 0.5155], ["Al", "2b", 0.5, 0, 0.7607]], "relaxed_in": "r²SCAN", "starting_structure": "a calculated one from the Alexandria database"}, "values": {"mean_charges_e": {"V": 0.39, "Ir": -2.49, "Al": 0.17}, "charges_of_unlike_sites_e": {"V1": 0.27, "V2": 0.2, "V3": 0.49, "V4": 0.43}, "mean_basin_volumes_Å3": {"V": 11.9, "Ir": 23.5, "Al": 12.4}}, "ground_state": {"method": "r²SCAN", "program": "our DFT code", "energy_above_hull_meV_per_atom": 81, "magnetic_order": "none"}, "notes_on_the_results": {"notes": ["The remaining notes are on the crystal's structure and ground state.", "Another structure of this formula, one from OQMD in space group Pm-3, lies 51 meV per atom below the crystal."]}, "run_times": {"this_property": ["Our DFT code, r²SCAN single point with Bader charges (8 atoms, 768 k-points): 86 s on 4 vCPUs (Intel Xeon)."]}}